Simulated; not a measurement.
{"series": "A free film of a compound in the phase polar orthorhombic (Pca2₁) with (111) faces, 5 layers of cations thick, at -1.5% biaxial strain, with 1 × (OH⁻ added on the polarisation's positive face and H⁺ added on its negative one) in the cell", "what_changes": "the compound", "about": "These values are gathered from the members' own records, and the series may have further members that aren't given here. A pair of members is compared in the methods that have both. The methods disagree on it if two put it in opposite orders, each by more than any stated margin, and it's otherwise too close to tell if one is within that margin. Signs are counted likewise. A percentage is null where the mean size is within the margin. Agreement between methods doesn't show that they're right.", "quantities": [{"quantity": "the mean surface energy of its two faces, against free H2O at 0 K, in J/m²", "methods_and_checks": ["Single points, in VASP unless another code is named, on r²SCAN+rVV10 structures that the learned potential PET-MAD searched, at 0 K with static nuclei. One-shot HSE06 is HSE06's energy and levels on r²SCAN+rVV10's orbitals, without self-consistency. It hasn't been checked against measurements. A search with twice the effort, from another seed, found a lower form, by over 0.02 J/m², in 3 of 34 films with an ending or moved ions that keep their phase. The largest gain was 0.09 J/m², or 8% of their mean surface energy. The records give the forms so found, but a film with no such start may have missed as much."], "members": [{"member": "HfO2", "r²SCAN+rVV10": 1.19, "r²SCAN": 0.962, "PBEsol": 0.904, "LDA": 1.078, "one-shot HSE06": 0.874}, {"member": "ZrO2", "note": "The bare film that its change counts from is only metastable, 0.11 J/m² over one that has left the phase, in r²SCAN+rVV10.", "r²SCAN+rVV10": 1.082, "r²SCAN": 0.874, "PBEsol": 0.845, "LDA": 1.011, "one-shot HSE06": 0.82}, {"member": "Hf0.5Zr0.5O2", "note": "The bare film that its change counts from is only metastable, 0.03 J/m² over one that has left the phase, in r²SCAN+rVV10.", "r²SCAN+rVV10": 1.134, "r²SCAN": 0.916, "PBEsol": 0.874, "LDA": 1.046, "one-shot HSE06": 0.846}], "agreement": {"margin": 0.02, "all methods": {"on_each_member's_sign": {"agree": 3, "disagree": 0}, "on_each_pair's_order": {"agree": 3, "disagree": 0}}, "r²SCAN against r²SCAN+rVV10": {"on_each_member's_sign": {"agree": 3, "disagree": 0}, "on_each_pair's_order": {"agree": 3, "disagree": 0}, "mean_difference": -0.218, "mean_absolute_difference_as_percent_of_the_mean_size": 19.2, "mean_absolute_difference_in_changes_between_members_as_percent_of_their_mean_size": 18.5}, "PBEsol against r²SCAN+rVV10": {"on_each_member's_sign": {"agree": 3, "disagree": 0}, "on_each_pair's_order": {"agree": 3, "disagree": 0}, "mean_difference": -0.261, "mean_absolute_difference_as_percent_of_the_mean_size": 23.0, "mean_absolute_difference_in_changes_between_members_as_percent_of_their_mean_size": 45.4}, "LDA against r²SCAN+rVV10": {"on_each_member's_sign": {"agree": 3, "disagree": 0}, "on_each_pair's_order": {"agree": 3, "disagree": 0}, "mean_difference": -0.0903, "mean_absolute_difference_as_percent_of_the_mean_size": 8.0, "mean_absolute_difference_in_changes_between_members_as_percent_of_their_mean_size": 38.0}, "one-shot HSE06 against r²SCAN+rVV10": {"on_each_member's_sign": {"agree": 3, "disagree": 0}, "on_each_pair's_order": {"agree": 3, "disagree": 0}, "mean_difference": -0.289, "mean_absolute_difference_as_percent_of_the_mean_size": 25.4, "mean_absolute_difference_in_changes_between_members_as_percent_of_their_mean_size": 50.0}}}, {"quantity": "the film's energy over the compound's usual crystal, against free H2O at 0 K, in meV per cation", "methods_and_checks": ["Single points, in VASP unless another code is named, on r²SCAN+rVV10 structures that the learned potential PET-MAD searched, at 0 K with static nuclei. One-shot HSE06 is HSE06's energy and levels on r²SCAN+rVV10's orbitals, without self-consistency. It hasn't been checked against measurements. A search with twice the effort, from another seed, found a lower form, by over 0.02 J/m², in 3 of 34 films with an ending or moved ions that keep their phase. The largest gain was 0.09 J/m², or 8% of their mean surface energy. The records give the forms so found, but a film with no such start may have missed as much."], "members": [{"member": "HfO2", "r²SCAN+rVV10": 389.3, "r²SCAN": 350.4, "PBEsol": 325.9, "LDA": 341.9, "one-shot HSE06": 332.9}, {"member": "ZrO2", "note": "The bare film that its change counts from is only metastable, 0.11 J/m² over one that has left the phase, in r²SCAN+rVV10.", "r²SCAN+rVV10": 353.3, "r²SCAN": 316.5, "PBEsol": 297.9, "LDA": 314.5, "one-shot HSE06": 305.7}, {"member": "Hf0.5Zr0.5O2", "note": "The bare film that its change counts from is only metastable, 0.03 J/m² over one that has left the phase, in r²SCAN+rVV10.", "r²SCAN+rVV10": 369.7, "r²SCAN": 331.6, "PBEsol": 310.6, "LDA": 327.7, "one-shot HSE06": 317.7}], "agreement": {"margin": 3.0, "all methods": {"on_each_member's_sign": {"agree": 3, "disagree": 0}, "on_each_pair's_order": {"agree": 3, "disagree": 0}}, "r²SCAN against r²SCAN+rVV10": {"on_each_member's_sign": {"agree": 3, "disagree": 0}, "on_each_pair's_order": {"agree": 3, "disagree": 0}, "mean_difference": -37.9, "mean_absolute_difference_as_percent_of_the_mean_size": 10.2, "mean_absolute_difference_in_changes_between_members_as_percent_of_their_mean_size": 5.8}, "PBEsol against r²SCAN+rVV10": {"on_each_member's_sign": {"agree": 3, "disagree": 0}, "on_each_pair's_order": {"agree": 3, "disagree": 0}, "mean_difference": -59.3, "mean_absolute_difference_as_percent_of_the_mean_size": 16.0, "mean_absolute_difference_in_changes_between_members_as_percent_of_their_mean_size": 22.2}, "LDA against r²SCAN+rVV10": {"on_each_member's_sign": {"agree": 3, "disagree": 0}, "on_each_pair's_order": {"agree": 3, "disagree": 0}, "mean_difference": -42.7, "mean_absolute_difference_as_percent_of_the_mean_size": 11.5, "mean_absolute_difference_in_changes_between_members_as_percent_of_their_mean_size": 23.9}, "one-shot HSE06 against r²SCAN+rVV10": {"on_each_member's_sign": {"agree": 3, "disagree": 0}, "on_each_pair's_order": {"agree": 3, "disagree": 0}, "mean_difference": -52.0, "mean_absolute_difference_as_percent_of_the_mean_size": 14.0, "mean_absolute_difference_in_changes_between_members_as_percent_of_their_mean_size": 24.4}}}, {"quantity": "the film's gap, in eV", "methods_and_checks": ["Single points, in VASP unless another code is named, on r²SCAN+rVV10 structures that the learned potential PET-MAD searched, at 0 K with static nuclei. One-shot HSE06 is HSE06's energy and levels on r²SCAN+rVV10's orbitals, without self-consistency. The crystals' ionisation energies in HSE06, one-shot or self-consistent, against 9 from photoemission on oxides and GaN: 7% off on average (our mark is 10%), and 3 are too large in size; the changes between them are 71% off (mark 50%), and 24 of 27 go the right way. This missed our marks. A search with twice the effort, from another seed, found a lower form, by over 0.02 J/m², in 3 of 34 films with an ending or moved ions that keep their phase. The largest gain was 0.09 J/m², or 8% of their mean surface energy. The records give the forms so found, but a film with no such start may have missed as much. With hydrogen on the faces, the levels depend on which of several nearly tied arrangements is lowest. In 33 of our first 94 watered films with several forms, those within 0.1 eV of each other differed by over 0.5 eV in the vacuum's step, and by up to 1.9 eV, or 30% of an ionisation energy. One-shot gaps are wider than self-consistent ones by 10% in TiO2, 32% in CeO2, and within 5% of them in our other compounds that had both."], "members": [{"member": "HfO2", "r²SCAN+rVV10": 4.55, "one-shot HSE06": 5.78}, {"member": "ZrO2", "note": "The bare film that its change counts from is only metastable, 0.11 J/m² over one that has left the phase, in r²SCAN+rVV10.", "r²SCAN+rVV10": 4.23, "one-shot HSE06": 5.45}, {"member": "Hf0.5Zr0.5O2", "note": "The bare film that its change counts from is only metastable, 0.03 J/m² over one that has left the phase, in r²SCAN+rVV10.", "r²SCAN+rVV10": 4.26, "one-shot HSE06": 5.5}], "agreement": {"margin": 0.05, "one-shot HSE06 against r²SCAN+rVV10": {"on_each_member's_sign": {"agree": 3, "disagree": 0}, "on_each_pair's_order": {"agree": 2, "disagree": 0, "too_close_to_tell": 1}, "mean_difference": 1.23, "mean_absolute_difference_as_percent_of_the_mean_size": 28.3, "mean_absolute_difference_in_changes_between_members_as_percent_of_their_mean_size": 6.3}}}, {"quantity": "the crystal's ionisation energy through the film's faces, as their mean, in eV", "methods_and_checks": ["Single points, in VASP unless another code is named, on r²SCAN+rVV10 structures that the learned potential PET-MAD searched, at 0 K with static nuclei. One-shot HSE06 is HSE06's energy and levels on r²SCAN+rVV10's orbitals, without self-consistency. The crystals' ionisation energies in HSE06, one-shot or self-consistent, against 9 from photoemission on oxides and GaN: 7% off on average (our mark is 10%), and 3 are too large in size; the changes between them are 71% off (mark 50%), and 24 of 27 go the right way. This missed our marks. A search with twice the effort, from another seed, found a lower form, by over 0.02 J/m², in 3 of 34 films with an ending or moved ions that keep their phase. The largest gain was 0.09 J/m², or 8% of their mean surface energy. The records give the forms so found, but a film with no such start may have missed as much. With hydrogen on the faces, the levels depend on which of several nearly tied arrangements is lowest. In 33 of our first 94 watered films with several forms, those within 0.1 eV of each other differed by over 0.5 eV in the vacuum's step, and by up to 1.9 eV, or 30% of an ionisation energy. One-shot gaps are wider than self-consistent ones by 10% in TiO2, 32% in CeO2, and within 5% of them in our other compounds that had both."], "members": [{"member": "HfO2", "r²SCAN+rVV10": 6.81, "one-shot HSE06": 7.56}, {"member": "ZrO2", "note": "The bare film that its change counts from is only metastable, 0.11 J/m² over one that has left the phase, in r²SCAN+rVV10.", "r²SCAN+rVV10": 6.7, "one-shot HSE06": 7.44}, {"member": "Hf0.5Zr0.5O2", "note": "The bare film that its change counts from is only metastable, 0.03 J/m² over one that has left the phase, in r²SCAN+rVV10.", "r²SCAN+rVV10": 6.75, "one-shot HSE06": 7.5}], "agreement": {"margin": 0.05, "one-shot HSE06 against r²SCAN+rVV10": {"on_each_member's_sign": {"agree": 3, "disagree": 0}, "on_each_pair's_order": {"agree": 2, "disagree": 0, "too_close_to_tell": 1}, "mean_difference": 0.747, "mean_absolute_difference_as_percent_of_the_mean_size": 11.1, "mean_absolute_difference_in_changes_between_members_as_percent_of_their_mean_size": 9.1}}}, {"quantity": "the energy of the change from the bare film, against free H2O at 0 K, in eV for each pair of charges", "methods_and_checks": ["Single points, in VASP unless another code is named, on r²SCAN+rVV10 structures that the learned potential PET-MAD searched, at 0 K with static nuclei. One-shot HSE06 is HSE06's energy and levels on r²SCAN+rVV10's orbitals, without self-consistency. It hasn't been checked against measurements. A search with twice the effort, from another seed, found a lower form, by over 0.02 J/m², in 3 of 34 films with an ending or moved ions that keep their phase. The largest gain was 0.09 J/m², or 8% of their mean surface energy. The records give the forms so found, but a film with no such start may have missed as much."], "members": [{"member": "HfO2", "r²SCAN+rVV10": -2.822, "r²SCAN": -2.584, "PBEsol": -2.505, "LDA": -2.996, "one-shot HSE06": -2.27}, {"member": "ZrO2", "note": "The bare film that its change counts from is only metastable, 0.11 J/m² over one that has left the phase, in r²SCAN+rVV10.", "r²SCAN+rVV10": -2.55, "r²SCAN": -2.324, "PBEsol": -2.257, "LDA": -2.73, "one-shot HSE06": -2.037}, {"member": "Hf0.5Zr0.5O2", "note": "The bare film that its change counts from is only metastable, 0.03 J/m² over one that has left the phase, in r²SCAN+rVV10.", "r²SCAN+rVV10": -2.629, "r²SCAN": -2.405, "PBEsol": -2.333, "LDA": -2.791, "one-shot HSE06": -2.11}], "agreement": {"margin": 0.03, "all methods": {"on_each_member's_sign": {"agree": 3, "disagree": 0}, "on_each_pair's_order": {"agree": 3, "disagree": 0}}, "r²SCAN against r²SCAN+rVV10": {"on_each_member's_sign": {"agree": 3, "disagree": 0}, "on_each_pair's_order": {"agree": 3, "disagree": 0}, "mean_difference": 0.229, "mean_absolute_difference_as_percent_of_the_mean_size": 8.6, "mean_absolute_difference_in_changes_between_members_as_percent_of_their_mean_size": 5.1}, "PBEsol against r²SCAN+rVV10": {"on_each_member's_sign": {"agree": 3, "disagree": 0}, "on_each_pair's_order": {"agree": 3, "disagree": 0}, "mean_difference": 0.302, "mean_absolute_difference_as_percent_of_the_mean_size": 11.3, "mean_absolute_difference_in_changes_between_members_as_percent_of_their_mean_size": 8.8}, "LDA against r²SCAN+rVV10": {"on_each_member's_sign": {"agree": 3, "disagree": 0}, "on_each_pair's_order": {"agree": 3, "disagree": 0}, "mean_difference": -0.172, "mean_absolute_difference_as_percent_of_the_mean_size": 6.4, "mean_absolute_difference_in_changes_between_members_as_percent_of_their_mean_size": 6.6}, "one-shot HSE06 against r²SCAN+rVV10": {"on_each_member's_sign": {"agree": 3, "disagree": 0}, "on_each_pair's_order": {"agree": 3, "disagree": 0}, "mean_difference": 0.528, "mean_absolute_difference_as_percent_of_the_mean_size": 19.8, "mean_absolute_difference_in_changes_between_members_as_percent_of_their_mean_size": 14.3}}}, {"quantity": "the mean surface stress, in N/m", "methods_and_checks": ["Single points, in VASP unless another code is named, on r²SCAN+rVV10 structures that the learned potential PET-MAD searched, at 0 K with static nuclei. One-shot HSE06 is HSE06's energy and levels on r²SCAN+rVV10's orbitals, without self-consistency. It hasn't been checked against measurements. A search with twice the effort, from another seed, found a lower form, by over 0.02 J/m², in 3 of 34 films with an ending or moved ions that keep their phase. The largest gain was 0.09 J/m², or 8% of their mean surface energy. The records give the forms so found, but a film with no such start may have missed as much."], "members": [{"member": "HfO2", "r²SCAN+rVV10": 4.43}, {"member": "ZrO2", "note": "The bare film that its change counts from is only metastable, 0.11 J/m² over one that has left the phase, in r²SCAN+rVV10.", "r²SCAN+rVV10": 4.0}, {"member": "Hf0.5Zr0.5O2", "note": "The bare film that its change counts from is only metastable, 0.03 J/m² over one that has left the phase, in r²SCAN+rVV10.", "r²SCAN+rVV10": 4.29}]}, {"quantity": "the vacuum's level beside the polarisation's negative face, over that beside its positive one, in eV", "methods_and_checks": ["Single points, in VASP unless another code is named, on r²SCAN+rVV10 structures that the learned potential PET-MAD searched, at 0 K with static nuclei. One-shot HSE06 is HSE06's energy and levels on r²SCAN+rVV10's orbitals, without self-consistency. It hasn't been checked against measurements. A search with twice the effort, from another seed, found a lower form, by over 0.02 J/m², in 3 of 34 films with an ending or moved ions that keep their phase. The largest gain was 0.09 J/m², or 8% of their mean surface energy. The records give the forms so found, but a film with no such start may have missed as much. With hydrogen on the faces, the levels depend on which of several nearly tied arrangements is lowest. In 33 of our first 94 watered films with several forms, those within 0.1 eV of each other differed by over 0.5 eV in the vacuum's step, and by up to 1.9 eV, or 30% of an ionisation energy."], "members": [{"member": "HfO2", "r²SCAN+rVV10": -0.31, "r²SCAN": -0.31, "PBEsol": -0.3, "LDA": -0.29}, {"member": "ZrO2", "note": "The bare film that its change counts from is only metastable, 0.11 J/m² over one that has left the phase, in r²SCAN+rVV10.", "r²SCAN+rVV10": -0.22, "r²SCAN": -0.22, "PBEsol": -0.21, "LDA": -0.21}, {"member": "Hf0.5Zr0.5O2", "note": "The bare film that its change counts from is only metastable, 0.03 J/m² over one that has left the phase, in r²SCAN+rVV10.", "r²SCAN+rVV10": -0.4, "r²SCAN": -0.41, "PBEsol": -0.38, "LDA": -0.38}], "agreement": {"margin": 0.05, "all methods": {"on_each_member's_sign": {"agree": 3, "disagree": 0}, "on_each_pair's_order": {"agree": 3, "disagree": 0}}, "r²SCAN against r²SCAN+rVV10": {"on_each_member's_sign": {"agree": 3, "disagree": 0}, "on_each_pair's_order": {"agree": 3, "disagree": 0}, "mean_difference": -0.00333, "mean_absolute_difference_as_percent_of_the_mean_size": 1.1, "mean_absolute_difference_in_changes_between_members_as_percent_of_their_mean_size": 5.6}, "PBEsol against r²SCAN+rVV10": {"on_each_member's_sign": {"agree": 3, "disagree": 0}, "on_each_pair's_order": {"agree": 3, "disagree": 0}, "mean_difference": 0.0133, "mean_absolute_difference_as_percent_of_the_mean_size": 4.3, "mean_absolute_difference_in_changes_between_members_as_percent_of_their_mean_size": 5.6}, "LDA against r²SCAN+rVV10": {"on_each_member's_sign": {"agree": 3, "disagree": 0}, "on_each_pair's_order": {"agree": 3, "disagree": 0}, "mean_difference": 0.0167, "mean_absolute_difference_as_percent_of_the_mean_size": 5.4, "mean_absolute_difference_in_changes_between_members_as_percent_of_their_mean_size": 5.6}}}, {"quantity": "the polar shift in the film's middle, as a percentage of the crystal's", "methods_and_checks": ["Single points, in VASP unless another code is named, on r²SCAN+rVV10 structures that the learned potential PET-MAD searched, at 0 K with static nuclei. One-shot HSE06 is HSE06's energy and levels on r²SCAN+rVV10's orbitals, without self-consistency. It hasn't been checked against measurements. A search with twice the effort, from another seed, found a lower form, by over 0.02 J/m², in 3 of 34 films with an ending or moved ions that keep their phase. The largest gain was 0.09 J/m², or 8% of their mean surface energy. The records give the forms so found, but a film with no such start may have missed as much. With hydrogen on the faces, the levels depend on which of several nearly tied arrangements is lowest. In 33 of our first 94 watered films with several forms, those within 0.1 eV of each other differed by over 0.5 eV in the vacuum's step, and by up to 1.9 eV, or 30% of an ionisation energy."], "members": [{"member": "HfO2", "r²SCAN+rVV10": 102.0}, {"member": "ZrO2", "note": "The bare film that its change counts from is only metastable, 0.11 J/m² over one that has left the phase, in r²SCAN+rVV10.", "r²SCAN+rVV10": 103.0}, {"member": "Hf0.5Zr0.5O2", "note": "The bare film that its change counts from is only metastable, 0.03 J/m² over one that has left the phase, in r²SCAN+rVV10.", "r²SCAN+rVV10": 103.0}]}]}